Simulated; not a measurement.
{"formula": "Hf5Mn4Co", "space_group": "P4/mmm", "property": "magnetic ground state among collinear orders", "method": {"name": "r²SCAN", "program": "dft", "known_error": "On metals of V to Ni other than oxides and halides in our tests, it told rightly whether a magnet has a net moment or is an antiferromagnet in 82 of 96, made strong magnets' net moments 14% too large on average, and gave moments to 13 of 22 that have no magnetic order. Its competing phases and elements may have used any of our builds. Put on one zero, their energies agreed within 0.13 meV per atom in nine of ten, but about one magnetic run in fifty ended in another state."}, "notes": ["The moments are spins alone, and a site's is that within a sphere whose radius is about 0.4 of its atom's shortest bond.", "A label such as Hf1 counts that element's sites, in the structure's order.", "The values with spin–orbit coupling rest on a further run, with no atom moved and the spins started along c. All the others leave it out.", "Moments that are too large can reverse the polarisation's sign, as they do in iron.", "r²SCAN puts the magnetic metals Cr, Fe and Co too low in energy beside many of their compounds, so one that has been made can seem unstable, most of all where that element is among its competing phases.", "In our tests r²SCAN made most magnetic metals' net moments too large, a few by over half. A weak moment can be several times too large, and even a large one may not be real.", "r²SCAN's large moments on Mn made several metals' volumes over 5% too large in our tests."], "caution": "Some of these results are doubtful; see the notes after them.", "structure": {"cell": {"a": 3.161, "c": 16.605}, "sites": [["Hf", "1a", 0, 0, 0], ["Hf", "2g", 0, 0, 0.2198], ["Hf", "2g", 0, 0, 0.4041], ["Mn", "2h", 0.5, 0.5, 0.1115], ["Mn", "2h", 0.5, 0.5, 0.3111], ["Co", "1d", 0.5, 0.5, 0.5]], "relaxed_in": "r²SCAN", "starting_structure": "a calculated one from the Alexandria database"}, "values": {"magnetic_order": "ferrimagnetic", "kind_of_order_is_decided_in_this_method": true, "net_moment_μB_per_formula_unit": 5.31, "magnetisation_T": 0.37, "site_moments_μB": {"Hf1": -0.44, "Hf2": -0.21, "Hf3": 0.05, "Mn1": 3.5, "Mn2": 0.33, "Co": -1.16}, "spin_polarisation_at_fermi_level_percent": -52, "with_spin_orbit": {"sizes_of_spin_moments_μB": {"Hf": {"from": 0.05, "to": 0.42}, "Mn": {"from": 0.34, "to": 3.55}, "Co": 1.16}, "net_spin_moment_μB_per_formula_unit": 5.53}, "without_it_on_the_same_k_points": {"sizes_of_spin_moments_μB": {"Hf": {"from": 0.05, "to": 0.41}, "Mn": {"from": 0.32, "to": 3.55}, "Co": 1.16}, "net_spin_moment_μB_per_formula_unit": 5.51}, "list_of_orders": [{"order": "parallel spins on Mn1 with Co opposed", "energy_meV_per_magnetic_atom": -5.4}, {"order": "parallel spins", "energy_meV_per_magnetic_atom": 0}, {"order": "spins opposed in none of the Mn1–Mn1 pairs at 3.16 Å, all at 3.68 Å and none at 12.93 Å", "energy_meV_per_magnetic_atom": 13.9}, {"order": "spins opposed in none of the Mn1–Mn1 pairs at 3.16 Å, all at 3.68 Å and all at 12.93 Å", "energy_meV_per_magnetic_atom": 19.4}, {"order": "spins opposed in all of the Mn1–Mn1 pairs at 3.16 Å, none at 3.68 Å and none at 12.93 Å", "energy_meV_per_magnetic_atom": 152}]}, "ground_state": {"method": "r²SCAN", "program": "dft", "energy_above_hull_meV_per_atom": 109}, "notes_on_the_results": {"notes": ["By their coarse meshes of k-points, the list's energies can be several meV off.", "The polarisation is averaged over about 0.1 eV, and is negative since it favours the minority spin.", "Spins are parallel out to 6.32 Å, and opposed in all of the Co–Mn1 pairs at 6.45 Å and in none of the Co–Co pairs at 7.07 Å. That leaves out the Mn atoms with smaller moments.", "This is the lowest state found from 33 collinear starts. The list's distances and energies, per magnetic atom, are from rougher runs with fewer k-points, on the structure relaxed from parallel spins. With the two compared states relaxed and with the full k-points, the best other state whose large spins aren't parallel lies 10.6 meV per magnetic atom higher. The list leaves out further states, from +24 up. The atoms that count as magnetic here are half of the Mn and all of the Co."]}}